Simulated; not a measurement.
{"solid": "MoSi2", "about": "A candidate conductor for atomic layer deposition. It was relaxed from a database's structure, with no shaking. No other forms were searched, so this needn't be the lowest or the usual one.", "method": "Plane-wave PAW DFT, with no Hubbard U or spin–orbit coupling. rev-vdW-DF2 made the structures, and the other functionals are single points on those. Each energy had a search for lower electronic states, and is extrapolated to no smearing. optB88-vdW is close kin to rev-vdW-DF2, so their agreement shows little, and RPBE has no dispersion, which leaves layered and molecular crystals strained or unbound. Every functional's thermal terms come from rev-vdW-DF2's harmonic phonons (by phonopy), at a fixed volume, with no electronic, magnetic or configurational entropy. Melting, sublimation and other changes of phase are ignored.", "lab_check": "Against 26 measured enthalpies of formation of silicides and aluminides, the mean absolute error was 0.032 eV an atom (5.9% of the mean size) in rev-vdW-DF2, 0.046 (8.6%) in r²SCAN+rVV10, 0.049 (9.1%) in optB88-vdW and 0.026 (4.8%) in RPBE. In rev-vdW-DF2, 226 differences between them of over 0.1 eV an atom (0.29 on average) were 15% off, and 100% had the right sign. So rev-vdW-DF2 met our pass mark (0.07 eV an atom and 15%, with differences under 50% off and 85% right in sign). Other solids weren't checked.", "formation_in_eV_an_atom": {"from": "solid Mo and solid Si", "static_energy": {"rev-vdW-DF2": -0.447, "r²SCAN+rVV10": -0.494, "optB88-vdW": -0.328, "RPBE": -0.465}, "agreement_on_that": "The methods agree on the sign, and range over 0.17 eV an atom, or 38% of their mean.", "enthalpy_at_298_K": {"rev-vdW-DF2": -0.448, "r²SCAN+rVV10": -0.496, "optB88-vdW": -0.33, "RPBE": -0.466}, "free_energy_at_200_°C": {"rev-vdW-DF2": -0.437, "r²SCAN+rVV10": -0.485, "optB88-vdW": -0.319, "RPBE": -0.455}, "free_energy_at_300_°C": {"rev-vdW-DF2": -0.435, "r²SCAN+rVV10": -0.482, "optB88-vdW": -0.316, "RPBE": -0.453}, "free_energy_at_400_°C": {"rev-vdW-DF2": -0.433, "r²SCAN+rVV10": -0.48, "optB88-vdW": -0.314, "RPBE": -0.451}}, "in_rev-vdW-DF2": {"space_group": "I4/mmm (139)", "volume_in_Å³_an_atom": 13.55, "shortest_distances_in_Å": {"Mo–Mo": 3.215, "Mo–Si": 2.616, "Si–Si": 2.59}, "structure": {"cell": {"a_Å": 3.215, "b_Å": 3.215, "c_Å": 4.543, "alpha": 110.723, "beta": 110.723, "gamma": 90.0}, "fractional_positions": "Si 0.3354 0.3354 0.6708; Si 0.6646 0.6646 0.3292; Mo 0.0000 0.0000 0.0000"}, "phonons": {"atoms_in_the_supercell": 81, "highest_in_cm⁻¹_with_no_LO–TO_splitting": 440, "zero_point_energy_in_eV_an_atom": 0.052, "entropy_at_298_K_in_J/K_a_mole_of_formula_units": 61.1}}, "relaxed_in_each_other_functional": {"r²SCAN+rVV10": {"volume_changes_by_percent": -1.9}, "optB88-vdW": {"volume_changes_by_percent": 1.4}, "RPBE": {"volume_changes_by_percent": 1.5}}, "run_times": ["rev-vdW-DF2 relaxation of a crystal (3 atoms): 6 s on 16 vCPUs (AMD EPYC).", "rev-vdW-DF2 single point, with a search for lower electronic states (3 atoms): 8 s on 16 vCPUs (AMD EPYC).", "r²SCAN+rVV10 single point, with a search for lower electronic states (3 atoms): 9 s on 16 vCPUs (AMD EPYC).", "optB88-vdW single point, with a search for lower electronic states (3 atoms): 9 s on 16 vCPUs (AMD EPYC).", "RPBE single point, with a search for lower electronic states (3 atoms): 5 s on 16 vCPUs (AMD EPYC).", "rev-vdW-DF2 forces for phonopy's finite displacements, in the DFT code (81 atoms): 306 s on 16 vCPUs (AMD EPYC).", "r²SCAN+rVV10 relaxation of a crystal (3 atoms): 6 s on 16 vCPUs (AMD EPYC).", "optB88-vdW relaxation of a crystal (3 atoms): 7 s on 16 vCPUs (AMD EPYC).", "RPBE relaxation of a crystal (3 atoms): 5 s on 16 vCPUs (AMD EPYC)."]}